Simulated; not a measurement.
{"material": "amorphous Ga₀.₆Pr₀.₄O₀.₉₁N₀.₃₉ on GaN", "family": "amorphous insulators on GaN and silicon carbide", "design": {"channel": "GaN", "host": "Ga", "guest": "Pr", "share": 0.4, "nitrogen": 0.3}, "what": "one periodic stack of amorphous Ga₀.₆Pr₀.₄O₀.₉₁N₀.₃₉ and GaN(0001), with two interfaces", "formula": "Ga150Pr20H18N142O51", "method": "Quenched from the melt with the learned potential PET-MAD, and partly relaxed in r²SCAN (our DFT code) with the channel's inner planes held. The barriers use this stack's line-up, HSE06 edges for the channel, and dielectric-dependent PBE0 edges for the vibrating glass. The channel is two mirrored halves, whose backs are capped with hydrogen and face each other across a gap.", "check_against_measurements": {"summary": "Barriers for holes were compared with 18 photoemission values from three groups, mostly of simple oxides on GaN. A change of insulator within one group's values was 0.63 eV off, against 1.03 eV for predicting no change, but among the metal oxides alone it was hardly better than predicting no change. Barriers for electrons failed the same check (1.6 eV off, no better than no change), and oxynitrides, the interface's own dipole and the other properties are unchecked.", "properties": {"barrier for holes": {"bar": "missed, with an error in a change of 0.63 eV, where 0.5 was allowed and predicting no change gives 1.03", "least_change_taken_as_resolved": "0.65 eV"}}, "failed": {"barrier for electrons": "an error in a change of 1.63 eV, against a bar of 0.50 and 1.60 for predicting no change"}}, "known_limit": "Against 12 measured cases on GaN and SiC, ten of this method's conduction edges were within about 0.8 eV, as often high as low. MgO's was about 3 eV too low, and that of an oxide of Al and Ti 1.5 eV too high. So a change in the barrier for electrons between insulators was no better than predicting none. Where our DFT code holds a lanthanide's 4f shell in the core, it uses pslibrary's PAW files with an added f projector. That projector was set by agreement with VASP, so a repeat in VASP isn't wholly independent.", "caveats": ["The learned potential treated Pr as La. DFT has Pr with its 4f shell in the core, so the edges leave out any 4f levels.", "By our own rule, a cell is partly crystallised if its cations' strongest Bragg peak is over half a perfect crystal's. Glassy ones have 0.15 to 0.4 of it, and some lie between.", "The hybrid's gaps of these glasses can miss those of real films by about 2 eV either way. Silica's is 9.9 eV against a measured 8.9 (Afanas'ev and Stesmans, 2000), and MgO's barriers on GaN are 2.3 eV for holes and 0.1 for electrons, against a measured 1.2 and 2.8 (Supardan and colleagues, 2019)."], "against_photoemission": "This very pair wasn't compared. In the check's Ga₂O₃ on GaN, the insulator's conduction edge over the channel's valence edge is 0.38 eV below one group's measured value, and the barrier for holes is within 0.1 eV of one group's measured value. Nitrogen moves the valence edge, and this design may miss by another amount.", "quench_ps": 13.8, "partly_crystallised": false, "strongest_bragg_peak_of_the_cations": 0.163, "barriers_ev": {"electrons": -0.005, "holes": 0.663}, "r2scan_gap_at_one_k_point_ev": 1.881, "largest_force_left_ev_angstrom": 0.307, "structure_from_learned_potential": {"lattice_angstrom": [[9.567, 5.524, 0.0], [-9.567, 5.524, 0.0], [0.0, 0.0, 47.277]], "sites_fractional": [["Ga", 0.9955, 0.4978, 0.5942], ["Ga", 0.168, 0.833, 0.5921], ["Ga", 0.0021, 0.0046, 0.5929], ["Ga", 0.1674, 0.3359, 0.5904], ["Ga", 0.3333, 0.6674, 0.595], ["Ga", 0.337, 0.1661, 0.5934], ["Ga", 0.5003, 0.5018, 0.5921], ["Ga", 0.6626, 0.8358, 0.5947], ["Ga", 0.502, 0.0002, 0.5927], ["Ga", 0.669, 0.3371, 0.5919], ["Ga", 0.8359, 0.6762, 0.5964], ["Ga", 0.8288, 0.1643, 0.5918], ["N", 0.1649, 0.663, 0.5799], ["N", 0.3346, 0.0004, 0.5795], ["N", 0.1698, 0.1687, 0.5796], ["N", 0.3348, 0.5028, 0.5798], ["N", 0.4961, 0.8312, 0.5794], ["N", 0.5, 0.3352, 0.5794], ["N", 0.6682, 0.6696, 0.5809], ["N", 0.8331, 0.9996, 0.5799], ["N", 0.6667, 0.1695, 0.5789], ["N", 0.835, 0.509, 0.5808], ["N", 0.0007, 0.8365, 0.5807], ["N", 0.9972, 0.3321, 0.5795], ["Ga", 0.1668, 0.6657, 0.5388], ["Ga", 0.3338, 0.0001, 0.5384], ["Ga", 0.1673, 0.1664, 0.5382], ["Ga", 0.3341, 0.5015, 0.5382], ["Ga", 0.4993, 0.8325, 0.5386], ["Ga", 0.4998, 0.3334, 0.5382], ["Ga", 0.6678, 0.6676, 0.5391], ["Ga", 0.833, 0.9994, 0.5385], ["Ga", 0.6664, 0.1668, 0.538], ["Ga", 0.8342, 0.5022, 0.5391], ["Ga", 0.9995, 0.833, 0.5388], ["Ga", 0.9991, 0.3335, 0.5382], ["N", 0.0, 0.5, 0.525], ["N", 0.1667, 0.8333, 0.525], ["N", 0.0, 0.0, 0.525], ["N", 0.1667, 0.3333, 0.525], ["N", 0.3333, 0.6667, 0.525], ["N", 0.3333, 0.1667, 0.525], ["N", 0.5, 0.5, 0.525], ["N", 0.6667, 0.8333, 0.525], ["N", 0.5, 0.0, 0.525], ["N", 0.6667, 0.3333, 0.525], ["N", 0.8333, 0.6667, 0.525], ["N", 0.8333, 0.1667, 0.525], ["Ga", 0.0, 0.5, 0.4836], ["Ga", 0.1667, 0.8333, 0.4836], ["Ga", 0.0, 0.0, 0.4836], ["Ga", 0.1667, 0.3333, 0.4836], ["Ga", 0.3333, 0.6667, 0.4836], ["Ga", 0.3333, 0.1667, 0.4836], ["Ga", 0.5, 0.5, 0.4836], ["Ga", 0.6667, 0.8333, 0.4836], ["Ga", 0.5, 0.0, 0.4836], ["Ga", 0.6667, 0.3333, 0.4836], ["Ga", 0.8333, 0.6667, 0.4836], ["Ga", 0.8333, 0.1667, 0.4836], ["N", 0.1667, 0.6667, 0.4701], ["N", 0.3333, 1.0, 0.4701], ["N", 0.1667, 0.1667, 0.4701], ["N", 0.3333, 0.5, 0.4701], ["N", 0.5, 0.8333, 0.4701], ["N", 0.5, 0.3333, 0.4701], ["N", 0.6667, 0.6667, 0.4701], ["N", 0.8333, 1.0, 0.4701], ["N", 0.6667, 0.1667, 0.4701], ["N", 0.8333, 0.5, 0.4701], ["N", 0.0, 0.8333, 0.4701], ["N", 1.0, 0.3333, 0.4701], ["Ga", 0.1667, 0.6667, 0.4287], ["Ga", 0.3333, 1.0, 0.4287], ["Ga", 0.1667, 0.1667, 0.4287], ["Ga", 0.3333, 0.5, 0.4287], ["Ga", 0.5, 0.8333, 0.4287], ["Ga", 0.5, 0.3333, 0.4287], ["Ga", 0.6667, 0.6667, 0.4287], ["Ga", 0.8333, 1.0, 0.4287], ["Ga", 0.6667, 0.1667, 0.4287], ["Ga", 0.8333, 0.5, 0.4287], ["Ga", 0.0, 0.8333, 0.4287], ["Ga", 1.0, 0.3333, 0.4287], ["N", 0.0, 0.5, 0.4151], ["N", 0.1667, 0.8333, 0.4151], ["N", 0.0, 0.0, 0.4151], ["N", 0.1667, 0.3333, 0.4151], ["N", 0.3333, 0.6667, 0.4151], ["N", 0.3333, 0.1667, 0.4151], ["N", 0.5, 0.5, 0.4151], ["N", 0.6667, 0.8333, 0.4151], ["N", 0.5, 0.0, 0.4151], ["N", 0.6667, 0.3333, 0.4151], ["N", 0.8333, 0.6667, 0.4151], ["N", 0.8333, 0.1667, 0.4151], ["Ga", 0.0, 0.5, 0.3737], ["Ga", 0.1667, 0.8333, 0.3737], ["Ga", 0.0, 0.0, 0.3737], ["Ga", 0.1667, 0.3333, 0.3737], ["Ga", 0.3333, 0.6667, 0.3737], ["Ga", 0.3333, 0.1667, 0.3737], ["Ga", 0.5, 0.5, 0.3737], ["Ga", 0.6667, 0.8333, 0.3737], ["Ga", 0.5, 0.0, 0.3737], ["Ga", 0.6667, 0.3333, 0.3737], ["Ga", 0.8333, 0.6667, 0.3737], ["Ga", 0.8333, 0.1667, 0.3737], ["N", 0.1667, 0.6667, 0.3602], ["N", 0.3333, 1.0, 0.3602], ["N", 0.1667, 0.1667, 0.3602], ["N", 0.3333, 0.5, 0.3602], ["N", 0.5, 0.8333, 0.3602], ["N", 0.5, 0.3333, 0.3602], ["N", 0.6667, 0.6667, 0.3602], ["N", 0.8333, 1.0, 0.3602], ["N", 0.6667, 0.1667, 0.3602], ["N", 0.8333, 0.5, 0.3602], ["N", 0.0, 0.8333, 0.3602], ["N", 1.0, 0.3333, 0.3602], ["H", 0.3333, 1.0, 0.3386], ["H", 0.1667, 0.1667, 0.3386], ["H", 0.3333, 0.5, 0.3386], ["H", 0.5, 0.8333, 0.3386], ["H", 0.6667, 0.6667, 0.3386], ["H", 0.6667, 0.1667, 0.3386], ["H", 0.8333, 0.5, 0.3386], ["H", 0.0, 0.8333, 0.3386], ["H", 1.0, 0.3333, 0.3386], ["Ga", 0.0069, 0.4995, 0.9987], ["Ga", 0.1674, 0.8279, 0.0001], ["Ga", 0.0031, 0.9976, 0.001], ["Ga", 0.1596, 0.3217, 0.9997], ["Ga", 0.3415, 0.6643, 0.9994], ["Ga", 0.3367, 0.1652, 0.0001], ["Ga", 0.5001, 0.5006, 0.0006], ["Ga", 0.6722, 0.8383, 0.998], ["Ga", 0.4947, 0.9959, 0.0004], ["Ga", 0.6697, 0.3329, 0.999], ["Ga", 0.8319, 0.6581, 0.0026], ["Ga", 0.8319, 0.1673, 0.0034], ["N", 0.1727, 0.6645, 0.0132], ["N", 0.3293, 0.9969, 0.0143], ["N", 0.1686, 0.1625, 0.0138], ["N", 0.3289, 0.4919, 0.013], ["N", 0.5051, 0.8331, 0.0136], ["N", 0.5043, 0.3349, 0.0127], ["N", 0.6672, 0.6675, 0.0135], ["N", 0.8372, 0.0004, 0.0137], ["N", 0.6617, 0.165, 0.0142], ["N", 0.837, 0.4938, 0.0134], ["N", 0.0002, 0.8285, 0.0135], ["N", 0.0011, 0.3332, 0.0142], ["Ga", 0.1676, 0.6663, 0.0546], ["Ga", 0.3328, 0.9996, 0.0551], ["Ga", 0.1671, 0.1665, 0.055], ["Ga", 0.3324, 0.499, 0.0546], ["Ga", 0.501, 0.8334, 0.0547], ["Ga", 0.5009, 0.3336, 0.0546], ["Ga", 0.6664, 0.6674, 0.0549], ["Ga", 0.8333, 0.9991, 0.0551], ["Ga", 0.6652, 0.1665, 0.0552], ["Ga", 0.8339, 0.4982, 0.0549], ["Ga", 0.0008, 0.8331, 0.0551], ["Ga", 0.0009, 0.3343, 0.0552], ["N", 0.0, 0.5, 0.0685], ["N", 0.1667, 0.8333, 0.0685], ["N", 0.0, 0.0, 0.0685], ["N", 0.1667, 0.3333, 0.0685], ["N", 0.3333, 0.6667, 0.0685], ["N", 0.3333, 0.1667, 0.0685], ["N", 0.5, 0.5, 0.0685], ["N", 0.6667, 0.8333, 0.0685], ["N", 0.5, 0.0, 0.0685], ["N", 0.6667, 0.3333, 0.0685], ["N", 0.8333, 0.6667, 0.0685], ["N", 0.8333, 0.1667, 0.0685], ["Ga", 0.0, 0.5, 0.1099], ["Ga", 0.1667, 0.8333, 0.1099], ["Ga", 0.0, 0.0, 0.1099], ["Ga", 0.1667, 0.3333, 0.1099], ["Ga", 0.3333, 0.6667, 0.1099], ["Ga", 0.3333, 0.1667, 0.1099], ["Ga", 0.5, 0.5, 0.1099], ["Ga", 0.6667, 0.8333, 0.1099], ["Ga", 0.5, 0.0, 0.1099], ["Ga", 0.6667, 0.3333, 0.1099], ["Ga", 0.8333, 0.6667, 0.1099], ["Ga", 0.8333, 0.1667, 0.1099], ["N", 0.1667, 0.6667, 0.1234], ["N", 0.3333, 1.0, 0.1234], ["N", 0.1667, 0.1667, 0.1234], ["N", 0.3333, 0.5, 0.1234], ["N", 0.5, 0.8333, 0.1234], ["N", 0.5, 0.3333, 0.1234], ["N", 0.6667, 0.6667, 0.1234], ["N", 0.8333, 1.0, 0.1234], ["N", 0.6667, 0.1667, 0.1234], ["N", 0.8333, 0.5, 0.1234], ["N", 0.0, 0.8333, 0.1234], ["N", 1.0, 0.3333, 0.1234], ["Ga", 0.1667, 0.6667, 0.1648], ["Ga", 0.3333, 1.0, 0.1648], ["Ga", 0.1667, 0.1667, 0.1648], ["Ga", 0.3333, 0.5, 0.1648], ["Ga", 0.5, 0.8333, 0.1648], ["Ga", 0.5, 0.3333, 0.1648], ["Ga", 0.6667, 0.6667, 0.1648], ["Ga", 0.8333, 1.0, 0.1648], ["Ga", 0.6667, 0.1667, 0.1648], ["Ga", 0.8333, 0.5, 0.1648], ["Ga", 0.0, 0.8333, 0.1648], ["Ga", 1.0, 0.3333, 0.1648], ["N", 0.0, 0.5, 0.1783], ["N", 0.1667, 0.8333, 0.1783], ["N", 0.0, 0.0, 0.1783], ["N", 0.1667, 0.3333, 0.1783], ["N", 0.3333, 0.6667, 0.1783], ["N", 0.3333, 0.1667, 0.1783], ["N", 0.5, 0.5, 0.1783], ["N", 0.6667, 0.8333, 0.1783], ["N", 0.5, 0.0, 0.1783], ["N", 0.6667, 0.3333, 0.1783], ["N", 0.8333, 0.6667, 0.1783], ["N", 0.8333, 0.1667, 0.1783], ["Ga", 0.0, 0.5, 0.2197], ["Ga", 0.1667, 0.8333, 0.2197], ["Ga", 0.0, 0.0, 0.2197], ["Ga", 0.1667, 0.3333, 0.2197], ["Ga", 0.3333, 0.6667, 0.2197], ["Ga", 0.3333, 0.1667, 0.2197], ["Ga", 0.5, 0.5, 0.2197], ["Ga", 0.6667, 0.8333, 0.2197], ["Ga", 0.5, 0.0, 0.2197], ["Ga", 0.6667, 0.3333, 0.2197], ["Ga", 0.8333, 0.6667, 0.2197], ["Ga", 0.8333, 0.1667, 0.2197], ["N", 0.1667, 0.6667, 0.2333], ["N", 0.3333, 1.0, 0.2333], ["N", 0.1667, 0.1667, 0.2333], ["N", 0.3333, 0.5, 0.2333], ["N", 0.5, 0.8333, 0.2333], ["N", 0.5, 0.3333, 0.2333], ["N", 0.6667, 0.6667, 0.2333], ["N", 0.8333, 1.0, 0.2333], ["N", 0.6667, 0.1667, 0.2333], ["N", 0.8333, 0.5, 0.2333], ["N", 0.0, 0.8333, 0.2333], ["N", 1.0, 0.3333, 0.2333], ["H", 0.3333, 1.0, 0.2549], ["H", 0.1667, 0.1667, 0.2549], ["H", 0.3333, 0.5, 0.2549], ["H", 0.5, 0.8333, 0.2549], ["H", 0.6667, 0.6667, 0.2549], ["H", 0.6667, 0.1667, 0.2549], ["H", 0.8333, 0.5, 0.2549], ["H", 0.0, 0.8333, 0.2549], ["H", 1.0, 0.3333, 0.2549], ["Ga", 0.9087, 0.1362, 0.7047], ["N", 0.6968, 0.6036, 0.8323], ["O", 0.8097, 0.1703, 0.9649], ["O", 0.0643, 0.8928, 0.6829], ["Pr", 0.3555, 0.976, 0.6629], ["O", 0.6515, 0.2691, 0.7374], ["O", 0.5653, 0.3547, 0.6827], ["O", 0.1165, 0.2825, 0.9612], ["O", 0.4127, 0.7198, 0.8527], ["O", 0.9058, 0.7859, 0.9149], ["Pr", 0.8903, 0.5345, 0.927], ["Ga", 0.1447, 0.6508, 0.645], ["N", 0.1115, 0.1358, 0.8498], ["N", 0.8122, 0.9607, 0.8166], ["Ga", 0.0839, 0.9671, 0.8629], ["N", 0.3665, 0.6731, 0.9587], ["Ga", 0.7828, 0.2473, 0.7613], ["O", 0.1599, 0.3288, 0.6308], ["Ga", 0.7017, 0.8258, 0.705], ["N", 0.6975, 0.8418, 0.9566], ["O", 0.6263, 0.0794, 0.6813], ["O", 0.1693, 0.3442, 0.7829], ["O", 0.271, 0.2359, 0.9079], ["Ga", 0.912, 0.0797, 0.8476], ["O", 0.7929, 0.1077, 0.7377], ["Ga", 0.6443, 0.1456, 0.9495], ["O", 0.9171, 0.5505, 0.6948], ["O", 0.9676, 0.2954, 0.6829], ["N", 0.9574, 0.4155, 0.7573], ["O", 0.8267, 0.1668, 0.6319], ["Ga", 0.5047, 0.3403, 0.6456], ["O", 0.7867, 0.8311, 0.7412], ["Ga", 0.7939, 0.7824, 0.885], ["O", 0.3441, 0.0272, 0.7124], ["Pr", 0.7318, 0.2409, 0.8728], ["Ga", 0.8586, 0.7216, 0.7553], ["O", 0.3646, 0.0547, 0.8097], ["O", 0.1739, 0.8193, 0.6307], ["N", 0.6579, 0.1354, 0.7893], ["Ga", 0.2462, 0.2896, 0.8724], ["N", 0.5781, 0.6657, 0.9002], ["N", 0.6502, 0.8344, 0.6339], ["N", 0.9894, 0.5489, 0.8693], ["Ga", 0.6096, 0.4492, 0.859], ["O", 0.8227, 0.9725, 0.8831], ["O", 0.2449, 0.5006, 0.7244], ["Ga", 0.4289, 0.5756, 0.8717], ["O", 0.6599, 0.333, 0.837], ["O", 0.5394, 0.821, 0.7161], ["N", 0.7474, 0.5442, 0.7395], ["Ga", 0.649, 0.6797, 0.6484], ["O", 0.0311, 0.0318, 0.6328], ["Ga", 0.6775, 0.9974, 0.6518], ["O", 0.5822, 0.0204, 0.8552], ["N", 0.9279, 0.7975, 0.8556], ["Ga", 0.8289, 0.7972, 0.8218], ["O", 0.6662, 0.4122, 0.8939], ["Pr", 0.2706, 0.1828, 0.7211], ["Pr", 0.5594, 0.8876, 0.8931], ["Ga", 0.91, 0.5212, 0.7338], ["O", 0.3992, 0.828, 0.7682], ["O", 0.2075, 0.7223, 0.6816], ["Pr", 0.4487, 0.6434, 0.7485], ["O", 0.8286, 0.6419, 0.9634], ["Pr", 0.2021, 0.8579, 0.7784], ["Pr", 0.8975, 0.5663, 0.8238], ["Ga", 0.5354, 0.683, 0.9436], ["O", 0.0261, 0.5094, 0.9595], ["O", 0.6632, 0.3502, 0.6305], ["N", 0.9893, 0.4799, 0.6348], ["N", 0.4612, 0.6246, 0.7972], ["Ga", 0.103, 0.375, 0.7479], ["O", 0.2148, 0.959, 0.8837], ["Ga", 0.9966, 0.3174, 0.6441], ["Pr", 0.1921, 0.4693, 0.9345], ["Pr", 0.1926, 0.0021, 0.9323], ["O", 0.3062, 0.6421, 0.6344], ["O", 0.6857, 0.11, 0.9137], ["O", 0.8324, 0.719, 0.6372], ["Pr", 0.2678, 0.2032, 0.805], ["Pr", 0.5618, 0.9073, 0.8121], ["Ga", 0.5336, 0.5158, 0.8104], ["O", 0.3416, 0.1784, 0.9612], ["Ga", 0.6216, 0.5074, 0.7066], ["O", 0.5229, 0.0056, 0.6309], ["O", 0.1623, 0.0599, 0.7668], ["Ga", 0.0618, 0.7388, 0.6976], ["N", 0.9345, 0.776, 0.791], ["O", 0.1777, 0.8205, 0.9604], ["O", 0.0349, 0.7295, 0.7376], ["Ga", 0.5927, 0.3828, 0.7555], ["N", 0.6042, 0.6439, 0.6875], ["Pr", 0.9293, 0.0271, 0.7695], ["O", 0.4657, 0.4115, 0.7324], ["O", 0.4951, 0.5127, 0.9606], ["Ga", 0.9297, 0.8947, 0.6596], ["Ga", 0.0429, 0.4142, 0.8747], ["O", 0.9607, 0.3391, 0.9102], ["O", 0.9324, 0.2585, 0.8501], ["Ga", 0.1934, 0.1894, 0.6459], ["Pr", 0.2432, 0.5328, 0.8165], ["O", 0.2473, 0.2834, 0.6798], ["Pr", 0.9127, 0.1192, 0.9314], ["N", 0.4226, 0.4131, 0.8507], ["N", 0.5105, 0.3472, 0.7907], ["N", 0.8325, 0.9716, 0.682], ["Pr", 0.4903, 0.3526, 0.9307], ["N", 0.228, 0.4535, 0.8781], ["O", 0.3226, 0.7942, 0.9091], ["N", 0.4775, 0.001, 0.9605], ["O", 0.6728, 0.327, 0.9574], ["N", 0.3455, 0.1743, 0.6341], ["Ga", 0.8417, 0.8032, 0.95], ["Ga", 0.5551, 0.2083, 0.8065], ["Pr", 0.2099, 0.7597, 0.8664], ["Pr", 0.7665, 0.3317, 0.6721], ["O", 0.0582, 0.1982, 0.731], ["O", 0.1547, 0.6885, 0.8153], ["Pr", 0.319, 0.5242, 0.6759], ["Ga", 0.3447, 0.8252, 0.948], ["O", 0.5045, 0.5038, 0.6332], ["Pr", 0.5323, 0.0136, 0.7314], ["O", 0.9983, 0.9772, 0.9608]]}, "structure_after_r2scan": {"lattice_angstrom": [[9.567, 5.524, 0.0], [-9.567, 5.524, 0.0], [0.0, 0.0, 47.277]], "sites_fractional": [["Ga", 0.9959, 0.4986, 0.5947], ["Ga", 0.1684, 0.8342, 0.5923], ["Ga", 0.0021, 0.0054, 0.5932], ["Ga", 0.1675, 0.3366, 0.5907], ["Ga", 0.3329, 0.6677, 0.5951], ["Ga", 0.3371, 0.1665, 0.5937], ["Ga", 0.5004, 0.5025, 0.5923], ["Ga", 0.6624, 0.8364, 0.5951], ["Ga", 0.502, 0.0005, 0.5933], ["Ga", 0.6691, 0.3376, 0.5921], ["Ga", 0.8361, 0.6771, 0.5965], ["Ga", 0.8289, 0.1654, 0.5925], ["N", 0.1649, 0.664, 0.58], ["N", 0.3352, 0.0013, 0.5796], ["N", 0.17, 0.1693, 0.5797], ["N", 0.3348, 0.5032, 0.5799], ["N", 0.4962, 0.8318, 0.5796], ["N", 0.5002, 0.3358, 0.5795], ["N", 0.6682, 0.6702, 0.5809], ["N", 0.8333, 0.0008, 0.5802], ["N", 0.6668, 0.17, 0.5791], ["N", 0.8352, 0.5094, 0.5809], ["N", 0.001, 0.8377, 0.5807], ["N", 0.9975, 0.3327, 0.5797], ["Ga", 0.1668, 0.6659, 0.539], ["Ga", 0.334, 0.0002, 0.5385], ["Ga", 0.1673, 0.1665, 0.5384], ["Ga", 0.3341, 0.5016, 0.5384], ["Ga", 0.4992, 0.8327, 0.5388], ["Ga", 0.4998, 0.3334, 0.5384], ["Ga", 0.6678, 0.6678, 0.5393], ["Ga", 0.833, 0.9997, 0.5388], ["Ga", 0.6664, 0.1668, 0.5382], ["Ga", 0.8343, 0.5024, 0.5392], ["Ga", 0.9995, 0.8332, 0.539], ["Ga", 0.9991, 0.3335, 0.5384], ["N", 0.0, 0.5, 0.525], ["N", 0.1667, 0.8333, 0.525], ["N", 0.0, 0.0, 0.525], ["N", 0.1667, 0.3333, 0.525], ["N", 0.3333, 0.6667, 0.525], ["N", 0.3333, 0.1667, 0.525], ["N", 0.5, 0.5, 0.525], ["N", 0.6667, 0.8333, 0.525], ["N", 0.5, 0.0, 0.525], ["N", 0.6667, 0.3333, 0.525], ["N", 0.8333, 0.6667, 0.525], ["N", 0.8333, 0.1667, 0.525], ["Ga", 0.0, 0.5, 0.4836], ["Ga", 0.1667, 0.8333, 0.4836], ["Ga", 0.0, 0.0, 0.4836], ["Ga", 0.1667, 0.3333, 0.4836], ["Ga", 0.3333, 0.6667, 0.4836], ["Ga", 0.3333, 0.1667, 0.4836], ["Ga", 0.5, 0.5, 0.4836], ["Ga", 0.6667, 0.8333, 0.4836], ["Ga", 0.5, 0.0, 0.4836], ["Ga", 0.6667, 0.3333, 0.4836], ["Ga", 0.8333, 0.6667, 0.4836], ["Ga", 0.8333, 0.1667, 0.4836], ["N", 0.1667, 0.6667, 0.4701], ["N", 0.3333, 1.0, 0.4701], ["N", 0.1667, 0.1667, 0.4701], ["N", 0.3333, 0.5, 0.4701], ["N", 0.5, 0.8333, 0.4701], ["N", 0.5, 0.3333, 0.4701], ["N", 0.6667, 0.6667, 0.4701], ["N", 0.8333, 1.0, 0.4701], ["N", 0.6667, 0.1667, 0.4701], ["N", 0.8333, 0.5, 0.4701], ["N", 0.0, 0.8333, 0.4701], ["N", 1.0, 0.3333, 0.4701], ["Ga", 0.1667, 0.6667, 0.4287], ["Ga", 0.3333, 1.0, 0.4287], ["Ga", 0.1667, 0.1667, 0.4287], ["Ga", 0.3333, 0.5, 0.4287], ["Ga", 0.5, 0.8333, 0.4287], ["Ga", 0.5, 0.3333, 0.4287], ["Ga", 0.6667, 0.6667, 0.4287], ["Ga", 0.8333, 1.0, 0.4287], ["Ga", 0.6667, 0.1667, 0.4287], ["Ga", 0.8333, 0.5, 0.4287], ["Ga", 0.0, 0.8333, 0.4287], ["Ga", 1.0, 0.3333, 0.4287], ["N", 0.0, 0.5, 0.4151], ["N", 0.1667, 0.8333, 0.4151], ["N", 0.0, 0.0, 0.4151], ["N", 0.1667, 0.3333, 0.4151], ["N", 0.3333, 0.6667, 0.4151], ["N", 0.3333, 0.1667, 0.4151], ["N", 0.5, 0.5, 0.4151], ["N", 0.6667, 0.8333, 0.4151], ["N", 0.5, 0.0, 0.4151], ["N", 0.6667, 0.3333, 0.4151], ["N", 0.8333, 0.6667, 0.4151], ["N", 0.8333, 0.1667, 0.4151], ["Ga", 0.0, 0.5, 0.3737], ["Ga", 0.1667, 0.8333, 0.3737], ["Ga", 0.0, 0.0, 0.3737], ["Ga", 0.1667, 0.3333, 0.3737], ["Ga", 0.3333, 0.6667, 0.3737], ["Ga", 0.3333, 0.1667, 0.3737], ["Ga", 0.5, 0.5, 0.3737], ["Ga", 0.6667, 0.8333, 0.3737], ["Ga", 0.5, 0.0, 0.3737], ["Ga", 0.6667, 0.3333, 0.3737], ["Ga", 0.8333, 0.6667, 0.3737], ["Ga", 0.8333, 0.1667, 0.3737], ["N", 0.1667, 0.6667, 0.3602], ["N", 0.3333, 1.0, 0.3602], ["N", 0.1667, 0.1667, 0.3602], ["N", 0.3333, 0.5, 0.3602], ["N", 0.5, 0.8333, 0.3602], ["N", 0.5, 0.3333, 0.3602], ["N", 0.6667, 0.6667, 0.3602], ["N", 0.8333, 1.0, 0.3602], ["N", 0.6667, 0.1667, 0.3602], ["N", 0.8333, 0.5, 0.3602], ["N", 0.0, 0.8333, 0.3602], ["N", 1.0, 0.3333, 0.3602], ["H", 0.3333, 1.0, 0.3386], ["H", 0.1667, 0.1667, 0.3386], ["H", 0.3333, 0.5, 0.3386], ["H", 0.5, 0.8333, 0.3386], ["H", 0.6667, 0.6667, 0.3386], ["H", 0.6667, 0.1667, 0.3386], ["H", 0.8333, 0.5, 0.3386], ["H", 0.0, 0.8333, 0.3386], ["H", 1.0, 0.3333, 0.3386], ["Ga", 0.0061, 0.5008, 0.9979], ["Ga", 0.1664, 0.8301, 0.9995], ["Ga", 0.0004, 0.9968, 0.9994], ["Ga", 0.1597, 0.3243, 0.9991], ["Ga", 0.3366, 0.6643, 0.0004], ["Ga", 0.3362, 0.1664, 0.9997], ["Ga", 0.4987, 0.5007, 0.0023], ["Ga", 0.6711, 0.8384, 0.9972], ["Ga", 0.4947, 0.997, 0.0004], ["Ga", 0.6681, 0.3333, 0.9985], ["Ga", 0.8309, 0.6599, 0.0013], ["Ga", 0.8316, 0.1689, 0.0034], ["N", 0.1692, 0.6665, 0.0134], ["N", 0.3286, 0.9982, 0.0142], ["N", 0.1661, 0.1621, 0.0129], ["N", 0.327, 0.4923, 0.0139], ["N", 0.5047, 0.8336, 0.0136], ["N", 0.5032, 0.3341, 0.0131], ["N", 0.6678, 0.6693, 0.0136], ["N", 0.8366, 0.0009, 0.0131], ["N", 0.6617, 0.1666, 0.0142], ["N", 0.8359, 0.4954, 0.0128], ["N", 0.9992, 0.8302, 0.0129], ["N", 0.001, 0.3349, 0.014], ["Ga", 0.1669, 0.6666, 0.0545], ["Ga", 0.3325, 0.9996, 0.0549], ["Ga", 0.1666, 0.1662, 0.0545], ["Ga", 0.3316, 0.4988, 0.0549], ["Ga", 0.5013, 0.8336, 0.0546], ["Ga", 0.5008, 0.3331, 0.0547], ["Ga", 0.667, 0.6681, 0.0548], ["Ga", 0.8333, 0.999, 0.0547], ["Ga", 0.665, 0.1668, 0.0551], ["Ga", 0.8338, 0.4985, 0.0544], ["Ga", 0.0006, 0.8334, 0.0546], ["Ga", 0.0012, 0.3349, 0.0549], ["N", 0.0, 0.5, 0.0685], ["N", 0.1667, 0.8333, 0.0685], ["N", 0.0, 0.0, 0.0685], ["N", 0.1667, 0.3333, 0.0685], ["N", 0.3333, 0.6667, 0.0685], ["N", 0.3333, 0.1667, 0.0685], ["N", 0.5, 0.5, 0.0685], ["N", 0.6667, 0.8333, 0.0685], ["N", 0.5, 0.0, 0.0685], ["N", 0.6667, 0.3333, 0.0685], ["N", 0.8333, 0.6667, 0.0685], ["N", 0.8333, 0.1667, 0.0685], ["Ga", 0.0, 0.5, 0.1099], ["Ga", 0.1667, 0.8333, 0.1099], ["Ga", 0.0, 0.0, 0.1099], ["Ga", 0.1667, 0.3333, 0.1099], ["Ga", 0.3333, 0.6667, 0.1099], ["Ga", 0.3333, 0.1667, 0.1099], ["Ga", 0.5, 0.5, 0.1099], ["Ga", 0.6667, 0.8333, 0.1099], ["Ga", 0.5, 0.0, 0.1099], ["Ga", 0.6667, 0.3333, 0.1099], ["Ga", 0.8333, 0.6667, 0.1099], ["Ga", 0.8333, 0.1667, 0.1099], ["N", 0.1667, 0.6667, 0.1234], ["N", 0.3333, 1.0, 0.1234], ["N", 0.1667, 0.1667, 0.1234], ["N", 0.3333, 0.5, 0.1234], ["N", 0.5, 0.8333, 0.1234], ["N", 0.5, 0.3333, 0.1234], ["N", 0.6667, 0.6667, 0.1234], ["N", 0.8333, 1.0, 0.1234], ["N", 0.6667, 0.1667, 0.1234], ["N", 0.8333, 0.5, 0.1234], ["N", 0.0, 0.8333, 0.1234], ["N", 1.0, 0.3333, 0.1234], ["Ga", 0.1667, 0.6667, 0.1648], ["Ga", 0.3333, 1.0, 0.1648], ["Ga", 0.1667, 0.1667, 0.1648], ["Ga", 0.3333, 0.5, 0.1648], ["Ga", 0.5, 0.8333, 0.1648], ["Ga", 0.5, 0.3333, 0.1648], ["Ga", 0.6667, 0.6667, 0.1648], ["Ga", 0.8333, 1.0, 0.1648], ["Ga", 0.6667, 0.1667, 0.1648], ["Ga", 0.8333, 0.5, 0.1648], ["Ga", 0.0, 0.8333, 0.1648], ["Ga", 1.0, 0.3333, 0.1648], ["N", 0.0, 0.5, 0.1783], ["N", 0.1667, 0.8333, 0.1783], ["N", 0.0, 0.0, 0.1783], ["N", 0.1667, 0.3333, 0.1783], ["N", 0.3333, 0.6667, 0.1783], ["N", 0.3333, 0.1667, 0.1783], ["N", 0.5, 0.5, 0.1783], ["N", 0.6667, 0.8333, 0.1783], ["N", 0.5, 0.0, 0.1783], ["N", 0.6667, 0.3333, 0.1783], ["N", 0.8333, 0.6667, 0.1783], ["N", 0.8333, 0.1667, 0.1783], ["Ga", 0.0, 0.5, 0.2197], ["Ga", 0.1667, 0.8333, 0.2197], ["Ga", 0.0, 0.0, 0.2197], ["Ga", 0.1667, 0.3333, 0.2197], ["Ga", 0.3333, 0.6667, 0.2197], ["Ga", 0.3333, 0.1667, 0.2197], ["Ga", 0.5, 0.5, 0.2197], ["Ga", 0.6667, 0.8333, 0.2197], ["Ga", 0.5, 0.0, 0.2197], ["Ga", 0.6667, 0.3333, 0.2197], ["Ga", 0.8333, 0.6667, 0.2197], ["Ga", 0.8333, 0.1667, 0.2197], ["N", 0.1667, 0.6667, 0.2333], ["N", 0.3333, 1.0, 0.2333], ["N", 0.1667, 0.1667, 0.2333], ["N", 0.3333, 0.5, 0.2333], ["N", 0.5, 0.8333, 0.2333], ["N", 0.5, 0.3333, 0.2333], ["N", 0.6667, 0.6667, 0.2333], ["N", 0.8333, 1.0, 0.2333], ["N", 0.6667, 0.1667, 0.2333], ["N", 0.8333, 0.5, 0.2333], ["N", 0.0, 0.8333, 0.2333], ["N", 1.0, 0.3333, 0.2333], ["H", 0.3333, 1.0, 0.2549], ["H", 0.1667, 0.1667, 0.2549], ["H", 0.3333, 0.5, 0.2549], ["H", 0.5, 0.8333, 0.2549], ["H", 0.6667, 0.6667, 0.2549], ["H", 0.6667, 0.1667, 0.2549], ["H", 0.8333, 0.5, 0.2549], ["H", 0.0, 0.8333, 0.2549], ["H", 1.0, 0.3333, 0.2549], ["Ga", 0.9068, 0.139, 0.7051], ["N", 0.7266, 0.6442, 0.845], ["O", 0.8096, 0.1737, 0.9652], ["O", 0.062, 0.8962, 0.6829], ["Pr", 0.3571, 0.9806, 0.6633], ["O", 0.6424, 0.2676, 0.74], ["O", 0.5654, 0.3556, 0.6832], ["O", 0.1194, 0.2897, 0.9605], ["O", 0.4216, 0.7322, 0.8541], ["O", 0.89, 0.7607, 0.9112], ["Pr", 0.8807, 0.5275, 0.9268], ["Ga", 0.1463, 0.6542, 0.6453], ["N", 0.1316, 0.1585, 0.8452], ["N", 0.8332, 0.9728, 0.815], ["Ga", 0.1422, 0.006, 0.8571], ["N", 0.3521, 0.6703, 0.9606], ["Ga", 0.7821, 0.2509, 0.7618], ["O", 0.1601, 0.3286, 0.631], ["Ga", 0.7011, 0.8257, 0.7055], ["N", 0.6892, 0.838, 0.9554], ["O", 0.6225, 0.0802, 0.6824], ["O", 0.2114, 0.3982, 0.7793], ["O", 0.2573, 0.2518, 0.9075], ["Ga", 0.9277, 0.0897, 0.8466], ["O", 0.7925, 0.1093, 0.7384], ["Ga", 0.6436, 0.1456, 0.9492], ["O", 0.9247, 0.5551, 0.6936], ["O", 0.9622, 0.2959, 0.6832], ["N", 0.957, 0.4147, 0.7557], ["O", 0.8267, 0.1706, 0.6325], ["Ga", 0.5041, 0.3409, 0.6461], ["O", 0.8063, 0.8394, 0.7389], ["Ga", 0.8444, 0.7894, 0.8753], ["O", 0.3452, 0.0303, 0.7126], ["Pr", 0.7278, 0.2342, 0.874], ["Ga", 0.8683, 0.7233, 0.7531], ["O", 0.3698, 0.082, 0.8107], ["O", 0.1763, 0.8226, 0.6308], ["N", 0.6617, 0.1447, 0.791], ["Ga", 0.2505, 0.3036, 0.8705], ["N", 0.523, 0.6282, 0.907], ["N", 0.6509, 0.836, 0.6344], ["N", 0.9897, 0.56, 0.8733], ["Ga", 0.6178, 0.4571, 0.8631], ["O", 0.8416, 0.9637, 0.8802], ["O", 0.2466, 0.5107, 0.7215], ["Ga", 0.4188, 0.5775, 0.874], ["O", 0.6742, 0.3514, 0.8397], ["O", 0.5475, 0.8226, 0.7204], ["N", 0.7521, 0.5468, 0.7375], ["Ga", 0.6497, 0.6804, 0.6485], ["O", 0.0295, 0.0338, 0.633], ["Ga", 0.6795, 0.9997, 0.6529], ["O", 0.5898, 0.0197, 0.8562], ["N", 0.9977, 0.8303, 0.849], ["Ga", 0.8703, 0.8239, 0.8192], ["O", 0.6598, 0.4012, 0.897], ["Pr", 0.277, 0.1905, 0.7214], ["Pr", 0.5736, 0.878, 0.8939], ["Ga", 0.9157, 0.5242, 0.7324], ["O", 0.3924, 0.8305, 0.7701], ["O", 0.2146, 0.7333, 0.6812], ["Pr", 0.4362, 0.6417, 0.7513], ["O", 0.8285, 0.6463, 0.9623], ["Pr", 0.2046, 0.8704, 0.7812], ["Pr", 0.9099, 0.5781, 0.8271], ["Ga", 0.5172, 0.6762, 0.9457], ["O", 0.0266, 0.5105, 0.9589], ["O", 0.6623, 0.3516, 0.6306], ["N", 0.991, 0.4817, 0.6352], ["N", 0.4994, 0.6588, 0.7996], ["Ga", 0.1085, 0.3872, 0.7457], ["O", 0.2434, 0.9874, 0.8846], ["Ga", 0.9988, 0.3201, 0.6448], ["Pr", 0.1934, 0.476, 0.9326], ["Pr", 0.1921, 0.0113, 0.9322], ["O", 0.3055, 0.6427, 0.6343], ["O", 0.6897, 0.1013, 0.9144], ["O", 0.8329, 0.7209, 0.637], ["Pr", 0.2904, 0.2419, 0.8021], ["Pr", 0.5799, 0.9176, 0.8131], ["Ga", 0.563, 0.5504, 0.8166], ["O", 0.3408, 0.182, 0.9607], ["Ga", 0.6182, 0.5075, 0.707], ["O", 0.5239, 0.0065, 0.6314], ["O", 0.1708, 0.0768, 0.7676], ["Ga", 0.0674, 0.7455, 0.6974], ["N", 0.9358, 0.7625, 0.7894], ["O", 0.1783, 0.8303, 0.9597], ["O", 0.044, 0.7338, 0.7373], ["Ga", 0.6031, 0.3974, 0.7574], ["N", 0.5998, 0.6439, 0.6875], ["Pr", 0.933, 0.031, 0.767], ["O", 0.4663, 0.4153, 0.7346], ["O", 0.4927, 0.5125, 0.9635], ["Ga", 0.9271, 0.8976, 0.6599], ["Ga", 0.0364, 0.4182, 0.8739], ["O", 0.9608, 0.3387, 0.9094], ["O", 0.9248, 0.2561, 0.851], ["Ga", 0.193, 0.1895, 0.6465], ["Pr", 0.2668, 0.5611, 0.8178], ["O", 0.2507, 0.2867, 0.6799], ["Pr", 0.9165, 0.1256, 0.9319], ["N", 0.4383, 0.4314, 0.8518], ["N", 0.5456, 0.3859, 0.7947], ["N", 0.8281, 0.9744, 0.6819], ["Pr", 0.4824, 0.3651, 0.9306], ["N", 0.2193, 0.4595, 0.8708], ["O", 0.3371, 0.7989, 0.9092], ["N", 0.4792, 0.0011, 0.961], ["O", 0.6684, 0.3271, 0.9569], ["N", 0.3454, 0.1745, 0.6345], ["Ga", 0.8291, 0.7965, 0.9457], ["Ga", 0.5675, 0.2273, 0.8085], ["Pr", 0.2148, 0.7714, 0.8682], ["Pr", 0.7682, 0.3358, 0.6716], ["O", 0.0621, 0.2058, 0.7309], ["O", 0.1625, 0.6984, 0.8176], ["Pr", 0.3298, 0.5304, 0.6755], ["Ga", 0.3436, 0.8276, 0.9481], ["O", 0.5047, 0.5043, 0.6333], ["Pr", 0.5307, 0.0154, 0.7325], ["O", 0.9898, 0.9733, 0.958]]}, "definitions": "The barrier for holes is the channel's valence edge less the insulator's, and that for electrons is the insulator's conduction edge less the channel's. By our own rule, the glass's valence edge passes over one filled level for every 20 anions, which in oxides usually puts it 0.2 to 0.7 eV under the highest, and with nitrogen can put it further. Its conduction edge passes over up to as many empty levels that are spread over fewer than ten atoms.", "run_times": ["r²SCAN and HSE06 on the channel's crystal in our DFT code (4 atoms): 11 s on 16 vCPUs (Intel Xeon).", "melt, quench and vibrations of the glass with PET-MAD, 6 runs (115 atoms): 2,279 to 2,431 s each on 4 vCPUs (AMD EPYC).", "r²SCAN relaxation of the glass in our DFT code, 6 runs (115 atoms): 299 to 989 s each on 16 vCPUs (AMD EPYC, Intel Xeon).", "levels of the glass in our DFT code, once with HSE06 and twice with dielectric-dependent PBE0, 6 runs (115 atoms): 320 to 1,504 s each on 16 vCPUs (AMD EPYC, Intel Xeon).", "melt and quench of the insulator on the channel with PET-MAD, 10 runs (291 atoms): 969 to 2,216 s each on 16 vCPUs (AMD EPYC).", "r²SCAN relaxation of the stack in our DFT code, 10 runs (381 atoms): 494 to 2,334 s each on 16 vCPUs (AMD EPYC, Intel Xeon)."]}